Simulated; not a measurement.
{"formula": "FeCl2", "space_group": "C2/m", "property": "orbital make-up of the electronic states", "method": {"name": "r²SCAN+U+rVV10 (U = 2.5 eV on Fe), with Löwdin's projections of the states", "program": "our DFT code", "known_error": "In our tests on eleven compounds of Cr to Ni, VASP's U, which acts on other orbitals than our DFT code's, gave the d states 1 to 9 points more of the valence edge, in one made the lowest empty state another band's, and moved the d states' centre up by up to 0.4 eV and the anion's p down by up to 0.6 in the five where those were compared, while another choice of orbitals often changes a share by 10 to 60% of itself."}, "notes": ["Our DFT code projects the states on free atoms' orbitals, made orthogonal by Löwdin's method, and our own script averages over energy, so counts and shares are approximate.", "A shell's centre is the mean energy of the middle 80% of its filled states, over all its element's atoms, and its marks are the means around their 10% and 90% points. Its count includes its share of the bonds, so a formally empty shell has one too.", "Energies are from the valence-band top, and states are counted down to −12 eV, or −17 for Cl 3p. A shell may have gaps between its marks, so its centre is a mean and needn't be a level. Weight in a distant band can pull a mark far out, and the centre too.", "The U lowers the filled states of the shell that it acts on and raises the empty ones, so these figures depend on its size.", "The shares of the highest filled and the lowest empty state are means over any states that are degenerate with them. Those within 0.3 eV can differ, since a flatter band nearby can outweigh that state.", "The rest of the states lies in shells that aren't named, such as most elements' outer s, or in no orbital, as between the atoms. Most metals' empty p shells aren't projected on, so their neighbours' counts and shares take in part of that weight.", "The remaining notes are on the crystal's structure and ground state.", "In our tests on five chlorides and bromides, the gap in r²SCAN with a U was up to 1.5 eV too narrow.", "r²SCAN+U+rVV10 can choose the wrong magnetic order, or give one to a crystal that really has none.", "With a U, an order of the d orbitals can distort a crystal far more than it really does."], "caution": "The crystal's structure or ground state is in some doubt; see the notes after the results.", "values": {"filled_shells": {"Fe 3d": {"electrons_per_atom": 6.2, "centre_eV": -3.51, "lower_mark_eV": -5.3, "upper_mark_eV": -0.3}, "Cl 3p": {"electrons_per_atom": 5.6, "centre_eV": -2.84, "lower_mark_eV": -4.8, "upper_mark_eV": -1.1}}, "shares_within_0.3_eV_of_the_valence_band_top_percent": {"Fe 3d": 88, "Cl 3p": 11, "the rest": 1}, "shares_within_0.3_eV_of_the_conduction_band_bottom_percent": {"Fe 3d": 93, "Cl 3p": 2, "the rest": 5}, "shares_of_the_highest_filled_state_percent": {"Fe 3d": 85, "Cl 3p": 14, "the rest": 1}, "shares_of_the_lowest_empty_state_percent": {"Fe 3d": 92, "Cl 3p": 1, "the rest": 7}}, "structure": {"cell": {"a": 6.283, "b": 3.543, "c": 6.211, "beta": 110.33}, "sites": [["Fe", "2a", 0, 0, 0], ["Cl", "4i", 0.2529, 0, 0.7629]], "relaxed_in": "r²SCAN+U+rVV10 (U = 2.5 eV on Fe)", "starting_structure": "a calculated one from the Materials Project"}, "ground_state": {"method": "r²SCAN+U+rVV10", "program": "our DFT code", "energy_above_hull_meV_per_atom": 0, "magnetic_order": "antiferromagnetic"}, "notes_on_the_results": {"notes": ["The remaining notes are on the crystal's structure and ground state.", "The crystal's relaxation began in space group R-3m with 3 atoms in the primitive cell, and didn't keep that symmetry.", "Learned potentials relaxed some other structures of this formula and put them higher, and DFT didn't calculate them, so one may still be lower.", "The electrons with a U may settle in several states, and this is the lowest that a search found in this cell."]}, "run_times": {"this_property": ["Our DFT code, r²SCAN+U+rVV10 single point with density of states (6 atoms, 192 k-points, 1,620-point k-mesh for the density of states, spin-polarised): 21 s on 16 vCPUs (AMD EPYC)."]}}